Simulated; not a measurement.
{"formula": "Pt", "space_group": "P6_3/mmc", "property": "optical response and colour of a metal", "method": {"name": "r²SCAN", "program": "dft", "known_error": "In our tests on 21 metals, its reflectance near 633 nm missed the measured one by 4 percentage points in the median, but by 19 to 28 in copper, TiN and AuAl₂, and in an earlier test by 38 in VN."}, "notes": ["The spectrum is that of independent particles, without local fields or spin–orbit coupling. The free electrons' damping isn't calculated, but taken as 0.1 eV. The transitions between bands are smeared by 0.1 eV, and their lifetimes, which would smooth peaks and dips, are left out.", "A reflectance is a flat surface's at normal incidence, and the colour is that of its mirror reflection in daylight. They and ε are means over polarisations. The film is free-standing and has that mean ε, and the sunlight is AM1.5G. The sphere is far smaller than the wavelength, and a value for a range is a mean over photon energy.", "The lowest plasmon is taken as the first energy at which ε₁ rises through zero with an ε₂ under 2, or under 5 if that zero is sharp."], "caution": "The crystal's structure or ground state is in some doubt; see the notes after the results.", "values": {"unscreened_plasma_energy_of_free_electrons_eV": 7.08, "least_unscreened_plasma_energy_over_polarisations_eV": 5.0, "polarisation_of_plasmon_and_onset": "across c", "lowest_plasmon_eV": null, "interband_onset_eV": null, "reflectance_percent": {"450 nm": 69, "550 nm": 75, "633 nm": 79, "650 nm": 79}, "permittivity_at_633_nm": {"ε1": -24, "ε2": 20}, "interband_ε2": {"0.5 eV": 207, "0.75 eV": 84, "1 eV": 52, "1.25 eV": 36, "1.5 eV": 27, "2 eV": 19, "3 eV": 12, "5 eV": 4.6}, "plasmonic_quality_−ε1/ε2_at_633_nm": 1.2, "colour_CIELAB": {"L*": 90, "a*": 1, "b*": 5, "C*": 5}, "sunlight_absorbed_by_an_opaque_piece_percent": 19, "daylight_through_a_10_nm_film_percent": 19, "width_of_hyperbolic_range_eV": 0.0, "absorption_of_a_small_sphere_in_water_um2_per_um3": {"400 to 700 nm": 12, "700 to 1350 nm": 1.8}, "mean_interband_ε2_from_800_to_2500_nm": 67}, "measured": ["Measured on Pt (fcc, Fm-3m): plasma energy 5.15 eV (optical).", "Measured on Pt (Fm-3m): plasma energy 5.1 eV.", "Measured on Pt (Fm-3m): plasma energy 5.15 eV (Drude fit by eye to infrared optical constants)."], "structure": {"cell": {"a": 2.759, "c": 9.31}, "sites": [["Pt", "2a", 0, 0, 0], ["Pt", "2c", "1/3", "2/3", 0.25]], "relaxed_in": "r²SCAN", "starting_structure": "a calculated one from the Alexandria database"}, "ground_state": {"method": "r²SCAN", "program": "dft", "energy_above_hull_meV_per_atom": 35, "magnetic_order": "none"}, "notes_on_the_results": {"notes": ["The free electrons' plasma energy is 7.08 eV (7.9 across c and 5.0 along c). The plasmon is given for light polarised across c, where the crystal conducts best. That polarisation's ε₁ first rises through zero at 6.58 eV, but with an ε₂ of 3.2 that is too damped to count as a plasmon. With such a loss a zero counts only if its width is under a fifth of its energy, and this one's width is 1.52 eV. That polarisation has no plasmon up to 24 eV.", "For light polarised across c, the ε₂ of the transitions between bands is already over 1 at 0.3 eV, the lowest energy that is looked at, so no onset is given.", "The absorption of a small sphere of it in water has no strong, clear peak between 0.5 and 5 eV, but rises to 112 μm² per μm³ by 5 eV. The sphere's plasmon needs ε₁ near −3.5 and a small ε₂.", "From 6.09 eV to 6.57 eV, ε₁ is negative for one polarisation and positive for another. But to count as hyperbolic it has to be larger in size than ε₂ in both, and no such range is 0.05 eV wide. Within that stretch it comes nearest at 6.33 eV, where ε is −0.57 + 3.7i across c and 0.53 + 3.4i along c.", "The remaining notes are on the crystal's structure and ground state.", "Another structure of this formula, a measured one (COD 4334349) in space group Fm-3m, lies 33 meV per atom below the crystal."]}, "run_times": {"this_property": ["r²SCAN single point with independent-particle optics (4 atoms, 1,280 k-points, 40 empty bands): 11 min on 4 vCPUs (AMD EPYC)."]}}